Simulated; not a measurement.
{"material": "amorphous SiO₂/largely crystalline HfO₂ with an oxide layer of 50% Al and 50% Ta, at 10.9×10¹⁴ cations/cm²", "family": "thinner and thicker dipole layers between amorphous silica and largely crystalline hafnia", "design": {"dopant": "Ta", "codopant": "Al", "share": 50, "cations": 12}, "added_cations_1e14_per_cm2": {"Al": 5.44, "Ta": 5.44}, "method": "Learned potentials made this structure. NEP89 quenched the two films, and PET-MAD relaxed them, and then, with every mass set to 25 u, melted the middle of the stack at 5000 K, held it at 3200 K for 4.5 ps, cooled it to 1400 K in 9 ps and then to 100 K, and relaxed it. r²SCAN at 500 eV (PAW, Γ point, dipole correction) then relaxed it for up to 12 steps, towards 0.12 eV/Å. Atoms tagged 0 stayed where the potentials put them, and those tagged 2 moved as one body. The undoped stacks' and crystalline oxides' values were calculated beforehand in the DFT code, with the same PAW files. A threshold shift is the vacuum step of a blank, which is the same stack with a layer of HfO₂, less this stack's. The blank's layer has as many cations as this one. What HSE06 adds to the blank is taken from a blank with eight. No cell was tested for whether bonds still join the silica to the hafnia.", "check_against_measurements": "At this dose the method failed its check. With La, Al and Y, mean shifts from the blank were 0.37 V off, where predicting no shift gives 0.29, though the three came out in the measured order. From the stack with no layer, which wasn't the check's zero, they were 0.20 V off. The measured values were interpolated or scaled from other doses, and the other elements and quantities are unchecked at this one. Measured with Al alone, in other stacks: +40 mV for each 10¹⁴/cm² (Suarez-Segovia et al., IEEE Electron Device Letters), and +0.12 V for 0.56 nm of its oxide (Zheng et al., IEEE Transactions on Electron Devices, 2022). Measured with Ta alone, in other stacks: about +0.1 V from a cap of unknown dose (Sato et al., VLSI Symposium 2008).", "limits": "There is no silicon channel, gate metal or fixed charge, and the layer was put at the interface by hand. The potentials have no explicit long-range electrostatics. PET-MAD's energies favour large dipoles more than r²SCAN's do, so it probably exaggerates differences between layers. The slab's free faces can set its gap. The melt's height is fixed by an assumed volume for each oxide, which the added thickness mostly repeats.", "note": "This is one small glass. Its step scatters from glass to glass by 0.6 to 1.2 V, depending on the layer, so only the mean of many is a prediction. A state's shares are as the DFT code divides it among the atoms, and another division would give other shares.", "zero_of_the_shifts": "The blank only adds HfO₂ to HfO₂, which should shift nothing, yet its vacuum step lies 0.41 ± 0.05 V from that of the stack with no layer, for an unknown cause. So the zero of these shifts is unsure by about that much, and those from the blank were mostly more negative than the measured ones.", "threshold_shift_of_all_cells_V": {"mean": 0.024, "standard_error": 0.073, "cells": 128, "mean_from_the_stack_with_no_layer": 0.434}, "r2SCAN": {"vacuum_step_hafnia_less_silica_eV": -1.797, "slab_gap_eV": 4.008, "highest_filled_state_shares": {"O": 0.95, "Si": 0.0, "Hf": 0.04, "Al": 0.0, "Ta": 0.01}, "lowest_empty_state_shares": {"O": 0.36, "Si": 0.0, "Hf": 0.17, "Al": 0.0, "Ta": 0.47}, "threshold_shift_V": 0.041, "largest_force_left_eV_per_angstrom": 0.097, "dopants": {"Al": {"effective_coordination_number": 4.19, "oxygen_bond_angstrom": 1.779, "share_of_its_oxygens_on_Si": 0.59, "share_of_its_oxygens_on_Hf": 0.23}, "Ta": {"effective_coordination_number": 4.54, "oxygen_bond_angstrom": 1.908, "share_of_its_oxygens_on_Si": 0.04, "share_of_its_oxygens_on_Hf": 0.73}}, "Si_O_Si_bridges": 41, "oxygens_on_one_Si": 14, "O_O_bonds": 0}, "structure_from_the_learned_potentials": {"cell_angstrom": [10.5, 10.5, 30.0], "elements": "O O O O O O O O O Si O O Si Si O Si Si Si O O O O O O O Si O O O O O Si O O O O O O O O O O Si Si Si O Si O O O Si O O O Si Si O O Si Si Si O Si O Si Si O O Si O Si Si O Hf O O Hf Hf Hf O O Hf Hf O O O O Hf O O O O Hf Hf Hf Hf Hf O O O O Hf Hf O O O Hf O Hf O O O Hf Hf O O Hf O O Hf O Hf O O O Hf Hf O O O O O O Hf O O O O O O O O O O O O O O O O O Al O Ta O O O Al O Al O O O Ta Ta O Ta Ta O Ta O Al O Al O O O Al O O", "tags": "011011101101010001010010001001110010000111001101111111010001000001001111211122121221111211221111112221122222122211212222221212211111221222121111111111111111111111111111111111111111", "positions_angstrom": [[2.528, 2.356, 7.631], [2.47, 9.096, 10.393], [8.191, 9.685, 10.465], [9.384, 2.866, 5.358], [10.302, 0.522, 10.279], [2.963, 1.329, 11.958], [0.737, 4.897, 12.653], [5.701, 1.542, 8.016], [5.169, 1.8, 10.726], [1.56, 7.924, 9.782], [9.777, 0.232, 5.628], [1.429, 6.684, 10.866], [1.121, 2.605, 8.405], [2.722, 9.747, 14.784], [4.651, 5.591, 5.088], [5.046, 5.304, 8.243], [5.757, 1.38, 6.404], [9.604, 9.722, 9.671], [10.267, 6.33, 7.444], [7.368, 4.93, 10.952], [6.161, 8.542, 7.746], [0.676, 4.146, 8.248], [2.882, 6.118, 14.598], [8.3, 8.687, 6.076], [2.06, 7.514, 8.229], [2.782, 2.344, 6.012], [10.083, 9.074, 17.702], [6.246, 7.569, 5.303], [6.214, 5.723, 7.211], [0.637, 7.169, 13.48], [0.017, 8.401, 9.829], [8.331, 6.129, 10.534], [2.756, 3.814, 5.325], [6.211, 10.37, 5.929], [7.372, 2.537, 9.83], [10.495, 1.789, 7.564], [9.468, 9.701, 8.082], [2.093, 6.323, 5.919], [4.251, 1.66, 5.79], [5.534, 8.746, 10.324], [1.26, 2.41, 10.012], [7.521, 7.191, 9.643], [6.706, 8.83, 6.249], [8.045, 3.649, 5.945], [5.461, 8.667, 11.932], [5.162, 1.66, 13.583], [3.29, 5.213, 5.907], [9.698, 9.125, 12.47], [8.065, 0.605, 12.861], [4.952, 6.594, 9.184], [4.557, 1.269, 12.124], [5.327, 3.948, 9.089], [9.457, 3.069, 11.057], [9.259, 6.6, 11.774], [1.117, 7.121, 6.958], [7.88, 3.384, 11.119], [1.428, 1.684, 5.364], [7.371, 4.934, 5.116], [9.78, 4.975, 8.21], [0.101, 1.91, 11.075], [6.162, 5.963, 5.606], [6.855, 2.518, 5.968], [9.676, 9.382, 6.512], [8.59, 4.231, 7.385], [10.389, 1.69, 5.932], [6.073, 7.782, 9.175], [3.717, 4.89, 7.437], [0.492, 8.458, 6.266], [8.234, 9.679, 12.112], [9.453, 5.401, 9.668], [5.831, 2.435, 9.373], [0.347, 6.396, 12.04], [3.565, 9.058, 24.912], [6.839, 1.248, 17.82], [4.854, 0.201, 18.776], [7.194, 5.968, 21.047], [1.816, 2.658, 24.481], [1.816, 7.907, 24.479], [8.815, 1.635, 20.875], [7.067, 6.618, 24.848], [7.108, 0.426, 21.268], [3.565, 5.243, 23.381], [5.316, 7.906, 24.48], [0.042, 8.132, 20.623], [2.9, 8.266, 17.838], [5.439, 6.614, 15.399], [0.695, 1.008, 16.82], [0.069, 10.493, 23.38], [5.993, 1.616, 16.077], [0.003, 5.333, 21.207], [0.063, 3.808, 24.905], [5.314, 9.373, 23.092], [1.792, 1.43, 20.678], [5.385, 6.966, 20.646], [7.002, 4.262, 19.525], [6.964, 2.694, 14.402], [5.241, 0.921, 20.719], [10.48, 0.251, 21.239], [0.066, 6.619, 24.848], [3.567, 1.368, 24.854], [1.816, 4.122, 23.09], [0.531, 4.344, 19.476], [9.132, 6.661, 20.746], [8.818, 9.377, 23.088], [1.818, 1.396, 22.9], [8.819, 6.648, 22.893], [8.816, 2.656, 24.474], [0.067, 9.06, 24.905], [3.562, 9.305, 19.432], [7.063, 3.807, 24.901], [5.312, 1.394, 22.894], [7.067, 1.367, 24.844], [8.835, 4.727, 16.813], [3.951, 3.564, 18.998], [5.316, 6.645, 22.896], [8.8, 2.27, 14.896], [5.314, 2.657, 24.475], [8.815, 4.125, 23.086], [8.821, 1.397, 22.892], [0.065, 5.242, 23.379], [1.818, 6.644, 22.896], [7.066, 10.49, 23.379], [8.869, 5.211, 19.071], [3.566, 3.81, 24.907], [7.682, 3.209, 20.971], [7.065, 5.242, 23.379], [3.566, 10.492, 23.385], [0.779, 6.261, 18.448], [3.548, 2.56, 17.03], [5.991, 7.152, 18.637], [3.662, 2.4, 20.654], [1.589, 10.287, 19.362], [1.819, 9.371, 23.088], [8.817, 7.909, 24.476], [5.064, 4.918, 20.142], [3.566, 6.617, 24.851], [0.066, 1.368, 24.851], [5.313, 4.123, 23.085], [3.384, 0.008, 21.216], [7.066, 9.058, 24.905], [5.866, 2.348, 19.329], [5.283, 8.925, 20.538], [8.368, 8.247, 19.542], [2.484, 4.865, 19.703], [1.971, 9.611, 13.262], [0.147, 3.755, 17.484], [8.84, 0.523, 19.176], [7.154, 9.768, 17.314], [10.217, 5.429, 15.499], [3.493, 5.327, 17.287], [7.237, 3.134, 12.564], [4.232, 7.261, 14.271], [3.395, 7.266, 20.117], [1.236, 5.24, 14.437], [4.678, 7.452, 12.601], [4.707, 3.655, 14.924], [7.957, 3.002, 17.913], [4.332, 1.907, 15.369], [7.141, 4.398, 15.609], [2.704, 10.115, 11.741], [1.447, 9.007, 15.519], [0.112, 2.705, 20.648], [5.722, 4.324, 17.826], [1.586, 2.571, 16.869], [7.456, 8.034, 17.92], [9.917, 10.157, 14.779], [5.188, 4.962, 16.138], [10.212, 9.589, 19.516], [2.988, 0.78, 15.211], [2.581, 6.526, 18.471], [6.948, 8.772, 12.552], [0.189, 9.923, 16.325], [4.02, 8.868, 14.858], [9.5, 1.095, 13.776], [0.267, 1.558, 12.642], [4.555, 10.054, 12.164], [1.893, 2.622, 18.866], [0.341, 8.921, 13.761], [1.647, 3.525, 15.195], [8.2, 6.678, 16.894]]}, "structure_after_r2SCAN": {"cell_angstrom": [10.5, 10.5, 30.0], "elements": "O O O O O O O O O Si O O Si Si O Si Si Si O O O O O O O Si O O O O O Si O O O O O O O O O O Si Si Si O Si O O O Si O O O Si Si O O Si Si Si O Si O Si Si O O Si O Si Si O Hf O O Hf Hf Hf O O Hf Hf O O O O Hf O O O O Hf Hf Hf Hf Hf O O O O Hf Hf O O O Hf O Hf O O O Hf Hf O O Hf O O Hf O Hf O O O Hf Hf O O O O O O Hf O O O O O O O O O O O O O O O O O Al O Ta O O O Al O Al O O O Ta Ta O Ta Ta O Ta O Al O Al O O O Al O O", "tags": "011011101101010001010010001001110010000111001101111111010001000001001111211122121221111211221111112221122222122211212222221212211111221222121111111111111111111111111111111111111111", "positions_angstrom": [[2.528, 2.356, 7.631], [2.452, 9.066, 10.352], [8.257, 9.806, 10.546], [9.384, 2.866, 5.358], [10.443, 0.473, 10.271], [3.004, 1.292, 11.888], [0.821, 4.756, 12.528], [5.701, 1.542, 8.016], [5.238, 1.736, 10.678], [1.542, 7.889, 9.765], [9.777, 0.232, 5.628], [1.443, 6.618, 10.802], [1.121, 2.605, 8.405], [2.839, 9.562, 14.689], [4.651, 5.591, 5.088], [5.046, 5.304, 8.243], [5.757, 1.38, 6.404], [9.637, 9.724, 9.674], [10.267, 6.33, 7.444], [7.403, 4.915, 10.996], [6.161, 8.542, 7.746], [0.676, 4.146, 8.248], [3.025, 5.944, 14.455], [8.3, 8.687, 6.076], [2.06, 7.514, 8.229], [2.782, 2.344, 6.012], [10.358, 8.612, 17.57], [6.246, 7.569, 5.303], [6.214, 5.723, 7.211], [0.736, 7.042, 13.422], [-0.009, 8.364, 9.839], [8.363, 6.109, 10.552], [2.756, 3.814, 5.325], [6.211, 10.37, 5.929], [7.414, 2.57, 9.75], [10.495, 1.789, 7.564], [9.468, 9.701, 8.082], [2.093, 6.323, 5.919], [4.251, 1.66, 5.79], [5.629, 8.752, 10.313], [1.294, 2.432, 10.01], [7.564, 7.183, 9.659], [6.706, 8.83, 6.249], [8.045, 3.649, 5.945], [5.511, 8.637, 11.911], [5.266, 1.446, 13.482], [3.29, 5.213, 5.907], [9.724, 9.093, 12.516], [8.214, 0.618, 13.087], [4.977, 6.592, 9.195], [4.591, 1.176, 12.034], [5.331, 3.952, 9.098], [9.475, 2.981, 11.086], [9.317, 6.544, 11.784], [1.117, 7.121, 6.958], [7.909, 3.361, 11.073], [1.428, 1.684, 5.364], [7.371, 4.934, 5.116], [9.78, 4.975, 8.21], [0.172, 1.881, 11.065], [6.162, 5.963, 5.606], [6.855, 2.518, 5.968], [9.676, 9.382, 6.512], [8.59, 4.231, 7.385], [10.389, 1.69, 5.932], [6.112, 7.763, 9.164], [3.717, 4.89, 7.437], [0.492, 8.458, 6.266], [8.294, 9.719, 12.19], [9.454, 5.345, 9.681], [5.857, 2.443, 9.344], [0.41, 6.279, 12.01], [3.91, 8.645, 24.724], [7.01, 0.771, 17.611], [5.261, -0.207, 18.564], [7.523, 5.54, 20.865], [2.161, 2.244, 24.294], [2.161, 7.493, 24.292], [9.146, 1.22, 20.696], [7.412, 6.204, 24.661], [7.436, 0.013, 21.094], [3.91, 4.829, 23.194], [5.661, 7.492, 24.293], [0.303, 7.73, 20.56], [3.238, 7.874, 17.673], [5.607, 6.392, 15.288], [0.913, 0.677, 16.843], [0.414, 10.08, 23.193], [6.214, 1.247, 15.868], [0.34, 4.906, 21.039], [0.408, 3.395, 24.718], [5.66, 8.96, 22.905], [2.121, 1.027, 20.486], [5.724, 6.565, 20.468], [7.322, 3.833, 19.34], [7.18, 2.33, 14.234], [5.586, 0.574, 20.559], [10.833, -0.159, 21.074], [0.412, 6.205, 24.66], [3.912, 0.955, 24.667], [2.161, 3.709, 22.902], [0.824, 3.936, 19.288], [9.459, 6.208, 20.552], [9.163, 8.964, 22.901], [2.163, 0.982, 22.712], [9.164, 6.234, 22.706], [9.161, 2.242, 24.287], [0.412, 8.647, 24.718], [3.942, 8.898, 19.252], [7.408, 3.393, 24.714], [5.658, 0.98, 22.706], [7.412, 0.954, 24.658], [9.105, 4.137, 16.539], [4.255, 3.219, 18.842], [5.661, 6.232, 22.709], [9.115, 2.305, 14.913], [5.659, 2.243, 24.288], [9.16, 3.712, 22.899], [9.166, 0.984, 22.705], [0.41, 4.828, 23.192], [2.163, 6.231, 22.709], [7.411, 10.077, 23.192], [9.215, 4.691, 18.925], [3.911, 3.396, 24.72], [7.946, 2.749, 20.796], [7.41, 4.829, 23.192], [3.911, 10.078, 23.198], [1.052, 5.906, 18.336], [3.868, 2.21, 16.911], [6.277, 6.784, 18.443], [3.964, 2.018, 20.492], [1.924, 9.855, 19.199], [2.164, 8.957, 22.9], [9.162, 7.495, 24.289], [5.375, 4.537, 19.995], [3.911, 6.204, 24.664], [0.411, 0.954, 24.664], [5.658, 3.71, 22.898], [3.745, -0.381, 21.016], [7.411, 8.645, 24.718], [6.129, 1.971, 19.14], [5.637, 8.53, 20.365], [8.68, 7.756, 19.334], [2.779, 4.497, 19.552], [2.036, 9.519, 13.2], [0.466, 3.354, 17.289], [9.19, 0.046, 19.059], [7.512, 9.351, 17.083], [10.489, 5.109, 15.383], [3.771, 4.968, 17.142], [7.211, 3.01, 12.466], [4.391, 7.076, 14.205], [3.73, 6.899, 19.95], [1.461, 4.938, 14.302], [4.837, 7.34, 12.534], [4.864, 3.42, 14.83], [8.199, 2.523, 17.72], [4.542, 1.663, 15.238], [7.335, 4.068, 15.392], [2.7, 10.088, 11.68], [1.614, 8.77, 15.422], [0.428, 2.286, 20.46], [6.017, 3.988, 17.671], [1.912, 2.179, 16.687], [7.776, 7.582, 17.707], [10.114, 10.048, 14.792], [5.518, 4.686, 15.989], [10.542, 9.147, 19.388], [3.088, 0.608, 15.156], [2.861, 6.145, 18.333], [6.952, 8.903, 12.597], [0.388, 9.637, 16.302], [4.16, 8.715, 14.745], [9.788, 1.037, 13.868], [0.402, 1.499, 12.617], [4.526, 9.968, 12.087], [2.21, 2.257, 18.691], [0.441, 8.769, 13.718], [1.923, 3.225, 15.029], [8.42, 6.12, 16.769]]}, "run_times": ["melt and quench of 2 cells with the learned potential PET-MAD, 64 runs (180 atoms): 3,320 to 6,117 s each on 4 vCPUs (AMD EPYC, Intel Xeon).", "r²SCAN relaxation, 128 runs (180 atoms): 128 to 906 s each on 16 vCPUs (AMD EPYC, Intel Xeon).", "HSE06 single point, 4 runs (180 atoms): 454 to 671 s each on 16 vCPUs (AMD EPYC)."]}